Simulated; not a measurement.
{"formula": "K2NaFeO3", "space_group": "Cmme", "property": "phonon spectrum", "method": {"name": "harmonic phonons by finite displacements in r²SCAN+U", "program": "Our DFT code for the forces and phonopy 4.13 for the interpolation, with our own scripts for the force constants and sums", "known_error": "In our tests of r²SCAN, 11 of 136 crystals with a measured structure had an imaginary mode, and in 7 crystals whose lowest mode was at 20i to 73i cm⁻¹, VASP's lay within 9 cm⁻¹ of it."}, "notes": ["The force constants are from frozen waves at 6 distinct wavevectors, on a superlattice that is at least 12 Å across.", "The LO–TO splitting is from Born charges and ε∞ found by perturbation theory in our DFT code with PBEsol+U, on the crystal as relaxed in PBEsol+U, with a U of 3.5 eV on Fe, so the longitudinal modes and the highest frequency are less sure than the rest.", "The optical frequencies at Γ are without the shift of the longitudinal modes.", "The zone's boundary is listed only where a wave doubles the cell.", "The dispersion's lines are in the reciprocal axes of the conventional cell, and run from Γ up to the wave that doubles the primitive cell. A point with * is interpolated, which is least sure for the lowest branches, and can make a real mode imaginary. At ζ = 0 the longitudinal modes have their shift for that direction.", "A negative frequency is an imaginary one.", "Wavevectors q are in the reciprocal axes of the conventional cell. After ≡ comes the shortest equivalent one.", "The remaining notes are on the crystal's structure and ground state.", "In our tests on oxides, the gap in r²SCAN with a U missed measured ones by 0.5 eV on average, and was about as often too wide as too narrow.", "r²SCAN+U can choose the wrong magnetic order, or give one to a crystal that really has none."], "caution": "Some of these results are doubtful; see the notes after them.", "structure": {"cell": {"a": 6.209, "b": 10.982, "c": 6.671}, "sites": [["K", "4a", 0.25, 0, 0], ["K", "4g", 0, 0.25, 0.3433], ["Na", "4b", 0.25, 0, 0.5], ["Fe", "4g", 0, 0.25, 0.8342], ["O", "4e", 0.25, 0.25, 0], ["O", "8m", 0, 0.1063, 0.6862]], "relaxed_in": "r²SCAN+U (U = 2.5 eV on Fe)", "starting_structure": "a calculated one from the Materials Project"}, "values": {"has_imaginary_modes": true, "most_imaginary_frequency_cm-1": -19, "most_imaginary_at": "q = (0, 0, 1/2)", "highest_frequency_cm-1": 734, "optical_frequencies_at_gamma_cm-1": [22, 30, 80, 84, 92, 96, 127, 139, 147, 155, 157, 165, 177, 185, 190, 194, 196, 207, 221, 229, 230, 242, 248, 255, 263, 265, 292, 310, 310, 314, 319, 326, 349, 579, 591, 611, 618, 662, 727], "highest_longitudinal_frequency_at_gamma_cm-1": 731, "frequencies_at_zone_boundary_cm-1": {"q = (0, 0, 1/2)": [-19, 23, 70, 73, 88, 88, 101, 112, 114, 121, 123, 148, 150, 156, 158, 164, 170, 179, 184, 192, 207, 220, 223, 228, 256, 265, 270, 274, 279, 282, 307, 312, 321, 329, 340, 347, 590, 611, 618, 652, 655, 734], "q = (1, 0, 0) ≡ (0, 1, 0)": [-17, 77, 80, 81, 88, 95, 98, 110, 115, 117, 119, 145, 150, 161, 167, 173, 173, 177, 182, 186, 199, 214, 223, 224, 244, 248, 267, 280, 280, 281, 293, 304, 307, 325, 357, 363, 593, 595, 618, 653, 678, 727], "q = (1, 0, 1/2) ≡ (0, 1, 1/2)": [44, 59, 73, 77, 81, 84, 98, 132, 136, 140, 146, 147, 149, 150, 158, 161, 180, 182, 192, 194, 195, 212, 218, 232, 233, 250, 256, 261, 262, 268, 299, 300, 325, 342, 350, 367, 576, 604, 618, 659, 663, 730], "q = (1/2, 1/2, 1/2)": [49, 49, 88, 88, 111, 111, 117, 117, 124, 124, 151, 151, 160, 160, 167, 167, 177, 177, 191, 191, 214, 214, 228, 228, 232, 232, 248, 248, 270, 270, 290, 290, 329, 329, 363, 363, 588, 588, 629, 629, 711, 711], "q = (1/2, 1/2, 0)": [56, 56, 85, 85, 98, 98, 110, 110, 128, 128, 145, 145, 150, 150, 169, 169, 179, 179, 184, 184, 211, 211, 226, 226, 238, 238, 259, 259, 272, 272, 301, 301, 325, 325, 362, 362, 587, 587, 632, 632, 713, 713]}, "dispersion_cm-1": {"(ζ, 0, 0)": {"ζ = 0": [0, 0, 0, 30, 43, 80, 84, 92, 110, 127, 139, 147, 157, 165, 167, 177, 185, 190, 194, 196, 207, 221, 229, 230, 242, 248, 255, 263, 265, 292, 310, 314, 319, 326, 349, 357, 579, 591, 611, 662, 681, 727], "ζ = 1/2*": [50, 69, 79, 85, 89, 101, 108, 122, 127, 129, 144, 144, 151, 152, 158, 159, 178, 182, 182, 194, 212, 225, 226, 226, 229, 236, 261, 265, 265, 277, 296, 304, 307, 346, 350, 370, 586, 594, 618, 641, 710, 717], "ζ = 1": [-17, 77, 80, 81, 88, 95, 98, 110, 115, 117, 119, 145, 150, 161, 167, 173, 173, 177, 182, 186, 199, 214, 223, 224, 244, 248, 267, 280, 280, 281, 293, 304, 307, 325, 357, 363, 593, 595, 618, 653, 678, 727]}, "(0, ζ, 0)": {"ζ = 0": [0, 0, 0, 22, 30, 80, 84, 96, 107, 127, 139, 147, 155, 157, 175, 177, 185, 190, 196, 196, 207, 221, 229, 230, 248, 255, 263, 265, 275, 292, 310, 310, 314, 326, 327, 349, 579, 611, 618, 662, 667, 727], "ζ = 1/2*": [-6, 45, 51, 72, 75, 81, 95, 98, 116, 120, 136, 139, 147, 154, 174, 174, 178, 178, 190, 196, 203, 221, 223, 241, 248, 253, 259, 267, 271, 289, 308, 308, 311, 318, 345, 359, 582, 607, 618, 655, 674, 727], "ζ = 1": [-17, 77, 80, 81, 88, 95, 98, 110, 115, 117, 119, 145, 150, 161, 167, 173, 173, 177, 182, 186, 199, 214, 223, 224, 244, 248, 267, 280, 280, 281, 293, 304, 307, 325, 357, 363, 593, 595, 618, 653, 678, 727]}, "(0, 0, ζ)": {"ζ = 0": [0, 0, 0, 22, 30, 80, 84, 92, 96, 131, 139, 147, 155, 157, 165, 185, 190, 192, 194, 196, 207, 221, 229, 233, 242, 248, 255, 263, 292, 310, 310, 314, 317, 319, 326, 349, 591, 611, 618, 642, 662, 731], "ζ = 1/4*": [-2, 19, 48, 49, 74, 86, 90, 91, 99, 129, 139, 145, 148, 161, 162, 164, 187, 189, 191, 199, 205, 222, 222, 226, 251, 257, 263, 269, 286, 288, 309, 320, 320, 322, 334, 348, 590, 611, 618, 646, 660, 732], "ζ = 1/2": [-19, 23, 70, 73, 88, 88, 101, 112, 114, 121, 123, 148, 150, 156, 158, 164, 170, 179, 184, 192, 207, 220, 223, 228, 256, 265, 270, 274, 279, 282, 307, 312, 321, 329, 340, 347, 590, 611, 618, 652, 655, 734]}}, "density_of_states": {"bin_width_cm-1": 40, "percent_of_modes": [1, 6, 13, 13, 15, 10, 11, 8, 5, 2, 0, 0, 0, 0, 4, 4, 3, 2, 2], "percent_imaginary": "<0.1"}, "mean_frequency_cm-1": null, "zero_point_energy_meV_per_atom": null, "vibrational_entropy_J_per_K_mol_atoms": null, "isochoric_heat_capacity_J_per_K_mol_atoms": null}, "ground_state": {"method": "r²SCAN+U", "program": "our DFT code", "energy_above_hull_meV_per_atom": 0, "magnetic_order": "antiferromagnetic"}, "notes_on_the_results": {"notes": ["There are imaginary modes at 2 of the 6 wavevectors that were calculated. The lowest calculated mode is 19i cm⁻¹ at q = (0, 0, 1/2). It has 57% of its kinetic energy on K and 28% on O, and moves the atoms mostly along a. So the crystal would probably distort at 0 K, unless zero-point motion prevents it. Heat can make such a structure stable, which harmonic phonons can't show.", "The sums over the modes don't count as values, since they need every mode to be real. With every imaginary mode taken as a real one of the same size, the sums over the zone give a mean frequency of 258 cm⁻¹, a zero-point energy of 47.9 meV per atom, and at 298 K an entropy of 27.1 and a heat capacity of 21.4 J/(K·mol of atoms). The lowest gap in the spectrum runs from 371 to 576 cm⁻¹.", "The forces are those of its calculated antiferromagnetic order at 0 K."]}, "run_times": {"this_property": ["Our DFT code, r²SCAN+U single point, 62 runs (spin-polarised): from 35 s (28 atoms, 64 k-points) to 1.8 min (56 atoms, 32 k-points) on 16 vCPUs (AMD EPYC), summing to 64 min.", "Our DFT code, PBEsol+U single point (28 atoms, 24 k-points, spin-polarised): 17 s on 4 vCPUs (AMD EPYC).", "Our DFT code, PBEsol+U single point (28 atoms, 96 k-points, spin-polarised): 14 s on 16 vCPUs (AMD EPYC).", "Our DFT code, PBEsol+U relaxation (28 atoms, 24 k-points, spin-polarised, 6 steps): 14 s on 16 vCPUs (AMD EPYC).", "Our DFT code, PBEsol+U single point with band energies, 2 runs (28 atoms, 96 k-points, spin-polarised): 18 s (bands at 11 k-points) and 29 s (bands at 46 k-points) on 16 vCPUs (AMD EPYC).", "Our DFT code, PBEsol+U DFPT permittivity and Born charges with their ground state (28 atoms, 45 k-points, further k-points of its own for the field's response, spin-polarised): 50 s on 16 vCPUs (AMD EPYC).", "phonopy, phonon spectrum and thermal properties from given force constants (14 atoms): 4 s on 4 vCPUs (AMD EPYC).", "phonopy, phonon density of states from given force constants (14 atoms): 3 s on 4 vCPUs (AMD EPYC).", "phonopy, phonon dispersion from given force constants (14 atoms): 2 s on 4 vCPUs (AMD EPYC).", "Together these used 18 vCPU-hours."]}}